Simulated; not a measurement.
{"fragment": "CpH", "formula": "C5H6", "abbreviations": {"CpH": "cyclopentadiene, C5H6"}, "face": "ZrSi₂(021)", "about": "Part of a network of reactions for the thermal atomic layer deposition of ZrSi2 on itself. The slab was cut from the crystal at rev-vdW-DF2's lattice (a = 3.698, b = 14.789, c = 3.674 Å), and is 8.9 Å thick, with its lowest 56% of atoms held and Si outermost. In rev-vdW-DF2 it had the lowest surface energy, by only 2.8%, of 36 endings of 9 low-index faces that aren't polar, each in its smallest cell, at chemical potentials midway between those of the film's equilibria with its two neighbouring solids. In rev-vdW-DF2's tests of this slab with Cl, CO and an adatom, a finer k-mesh than the energies' moved an energy of adsorption by up to 0.02 eV (1.3%), a wider cell (where the site was the same) by 0.03 eV (2.3%), and more held layers by 0.10 eV (7.1%), where the percentages are of those energies' mean size. By rev-vdW-DF2's static energies this ending would take up more Si even at the film's Si-poor limit, so a lone fragment here binds to a face that would probably be partly covered.", "method": "Plane-wave PAW DFT. rev-vdW-DF2 made the structures and vibrations, from starts that learned potentials proposed, and r²SCAN+rVV10, optB88-vdW and RPBE are single points on those structures. optB88-vdW is close kin to rev-vdW-DF2, so their agreement shows little, and RPBE has no dispersion, so it binds large fragments too weakly. A star marks what is adsorbed. Each fragment is alone in its cell on a clean face, where a film that grows is crowded and rough. Energies are electronic, with no zero-point energy unless they say so. The slab is Zr18Si36, with its lowest 30 atoms held, in a cell of 0.92 nm² by 25 Å, with a dipole correction. Its k-mesh is 2×2 shifted for structures and 3×3 for energies, which are extrapolated from a Gaussian smearing of 0.2 eV. Each energy had a search for lower electronic states. rev-vdW-DF2's also tested for a magnet, and the other methods have spin only where it found one. Free molecules and solids were relaxed in rev-vdW-DF2 too, in cells and meshes of their own, and each method has one cutoff for them and the slab. Atoms count as bonded within 1.22 times the sum of their covalent radii plus 0.1 Å, and hollows of different stacking aren't told apart. Wavenumbers are with the slab held still, so by the reduced mass the stretch of a bond to one of its atoms is too low, by up to about half where that atom is much the lighter.", "search": "The learned potential PET-MAD relaxed 112 starts, which were made by docking it at random sites. It then tried 96 changes to the lowest. Another learned potential relaxed 144 more starts. DFT relaxed 2 of the proposed structures.", "known_errors": ["Against 9 binding energies of H, O and small molecules on Ru, Rh and Ir, derived from measurements, the mean absolute error was 0.33 eV (29% of the mean size) in rev-vdW-DF2, 0.49 (43%) in r²SCAN+rVV10, 0.33 (29%) in optB88-vdW and 0.29 (25%) in RPBE. In rev-vdW-DF2, all of them were too strong. RPBE's error is mostly that of NH₃ and two alkanes, which it binds too weakly or not at all. In rev-vdW-DF2, 7 differences between them of over 0.2 eV (0.61 on average) were 25% off, and 100% had the right sign. So rev-vdW-DF2 missed our pass mark (0.2 eV and 25%, with differences under 50% off and 85% right in sign). Trends between faces are barely tested. No measured case had a halogen, a precursor or a large ligand, or was on Mo or a compound.", "A random 75 early fragments were searched again, about three times as hard and from another seed. In rev-vdW-DF2 that found a state over 0.1 eV lower (3% of a mean formation energy) in 6 of them, by at most 0.8 eV. The larger ones among them had had about 50 to 65 starts on PET-MAD, where later ones have 112."], "first_starts_that_became_something_else_on_PET-MAD": {"cyclo[CCHCH2CHCH]* + H*": 5, "cyclo[CCH2CHCHCH]* + H*": 1}, "adsorption_energy_eV": {"reaction": "CpH(g) → CpH*", "rev-vdW-DF2": -1.49, "r²SCAN+rVV10": -1.72, "optB88-vdW": -1.44, "RPBE": -0.26, "range": "1.46 eV, 119% of their mean size (0.28 eV without RPBE)", "signs": "agree"}, "formation_energy_eV": {"reaction": "5 CH4(g) → CpH* + 7 H2(g)", "rev-vdW-DF2": 4.51, "r²SCAN+rVV10": 5.04, "optB88-vdW": 4.53, "RPBE": 6.24, "range": "1.73 eV, 34% of their mean size (0.53 eV without RPBE)", "signs": "agree"}, "desorption": {"about": "Whole, by detailed balance with an ideal gas, assuming that every collision sticks with no barrier, on 15 sites a nm². It may react sooner. The adsorbate's atoms vibrate harmonically on a rigid slab, with imaginary modes and those under 50 cm⁻¹ raised to that, which understates the entropy of what is loosely bound.", "°C": [200, 300, 400], "rev-vdW-DF2_zero_point_change_on_adsorbing_eV": 0.03, "free_energy_of_adsorption_at_10_Pa_eV": {"rev-vdW-DF2": [-0.11, 0.17, 0.45], "r²SCAN+rVV10": [-0.34, -0.06, 0.21], "optB88-vdW": [-0.07, 0.21, 0.49]}, "log10_rate_constant_per_s": {"rev-vdW-DF2": [2.8, 5.4, 7.3], "r²SCAN+rVV10": [0.3, 3.4, 5.5], "optB88-vdW": [3.3, 5.8, 7.6], "range": [3.0, 2.4, 2.1]}, "unbound_at_this_structure_or_too_weakly_bound_for_a_rate_in": ["RPBE"]}, "in_rev-vdW-DF2": {"bonded": "C to 1 Si (×2)", "bonds_to_the_slab_Å": {"C5–Si(s)": [1.99], "C10–Si(s)": [1.99]}, "own_bonds_Å": {"C1–C3": 1.36, "C3–C5": 1.49, "C5–C7": 1.55, "C1–C10": 1.49, "C7–C10": 1.55}, "bader_charge_e": -1.14, "bader_charges_e": {"C1": -0.1, "C3": -0.1, "C5": -0.53, "C7": 0.03, "C10": -0.53}, "work_function_eV": {"clean": 4.95, "with_it": 4.11}, "largest_move_of_a_slab_atom_Å": 0.19, "wavenumbers_cm-1": "92 120 168 183 253 347 475 596 686 757 762 857 872 899 914 983 998 1024 1048 1056 1119 1153 1227 1235 1307 1436 1500 2854 2903 2963 2966 3000 3016", "poses_and_their_eV_above_it_on_the_structures_mesh": [["C to 1 Si (×2)", 0.0], ["C to 1 Si (×2)", 0.04]], "structure_Å": "C1 0.00 0.00 1.49; H2 -1.09 -0.02 1.58; C3 0.76 1.13 1.49; H4 0.36 2.15 1.58; C5 2.21 0.82 1.36; H6 2.86 1.44 1.99; C7 2.25 -0.69 1.73; H8 2.39 -0.78 2.82; H9 3.09 -1.25 1.27; C10 0.84 -1.22 1.36; H11 0.51 -2.07 1.99; Si(s) 2.77 1.15 -0.52; Si(s) 0.75 -1.86 -0.52"}, "run_times": ["a search for a fragment's poses with the learned potential PET-MAD (65 atoms): 356 s on 16 vCPUs (Intel Xeon).", "relaxations with a learned potential, and not DFT (65 atoms): 22 s on one shared H100.", "rev-vdW-DF2 relaxation of a slab, 3 runs (54 to 65 atoms): 18 to 74 s each on 16 vCPUs (AMD EPYC, Intel Xeon).", "rev-vdW-DF2 single point on a slab, with a search for lower electronic states, 3 runs (54 to 65 atoms): 11 to 97 s each on 16 vCPUs (AMD EPYC).", "r²SCAN+rVV10 single point on a slab, with a search for lower electronic states, 2 runs (54 to 65 atoms): 52 to 105 s each on 16 vCPUs (AMD EPYC, Intel Xeon).", "optB88-vdW single point on a slab, with a search for lower electronic states, 2 runs (54 to 65 atoms): 31 to 50 s each on 16 vCPUs (AMD EPYC, Intel Xeon).", "RPBE single point on a slab, with a search for lower electronic states, 2 runs (54 to 65 atoms): 16 to 45 s each on 16 vCPUs (AMD EPYC, Intel Xeon).", "rev-vdW-DF2 force constants of an adsorbate by finite differences in the DFT code, 2 runs (65 atoms): 399 to 646 s each on 16 vCPUs (AMD EPYC, Intel Xeon)."]}